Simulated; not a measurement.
{"formula": "ZnV2O6", "space_group": "Pbcn", "property": "point defect", "of": {"defect": "Mo on V's site"}, "method": {"name": "DD-RSH-CAM supercell at one k-point, with the atoms held where r²SCAN left them after a search in PBEsol, and corrected for its size", "program": "Our DFT code for the hybrid's energies, with VASP 6.6.1 for the search and the defect's orbitals, our DFT code for the band gap and the permittivities, and pydefect 0.10.1 for the correction", "known_error": "Seventeen donors' levels were 0.19 eV from measured ones on average, but the six deeper than 0.1 eV were 0.4 off and the worst 1.7. Those checks against measurement, and any on this hybrid's levels in the notes, took its energies from VASP, and weren't repeated with our DFT code's, which are used here."}, "notes": ["Charges from +1 to −1 were calculated, in a supercell of 144 atoms whose images lie 11.1 Å apart. There, at one mean-value k-point, away from Γ, VASP relaxed ten defect structures with PBEsol, and then, with r²SCAN, the best at each charge that the defect held. A relaxation stops, often at its first step in the second functional, once it is predicted to gain under 4 meV more in the first or 8 meV in the second, and that gain is counted. One that runs out of steps may have up to 50 meV left. The size correction (after Kumagai and Oba) uses a static permittivity of 22 to 34 by axis.", "Only the nearest neighbours are listed, so longer bonds may be left out.", "The remaining notes are on the crystal's structure and ground state.", "In our tests on thirteen oxides of pentavalent V, the gap in r²SCAN was from 13% narrower than the measured one to 30% wider, and more often wider."], "caution": "Some of these results are doubtful; see the notes after them.", "values": {"host_band_gap_eV": 4.2, "stable_charges": [1, 0], "further_charges_may_be_stable": true, "transition_levels": [{"charges": "+1/0", "above_valence_band_eV": 2.56, "below_conduction_band_eV": 1.63}]}, "structure": {"cell": {"a": 13.515, "b": 5.589, "c": 4.778}, "sites": [["Zn", "4c", 0, 0.188, 0.25], ["V", "8d", 0.1627, 0.3158, 0.7464], ["O", "8d", 0.0837, 0.1247, 0.5988], ["O", "8d", 0.0984, 0.3997, 0.0516], ["O", "8d", 0.2467, 0.3644, 0.4046]], "relaxed_in": "r²SCAN", "starting_structure": "a calculated one from the Materials Cloud three-dimensional crystals database, as copied in the data set Massive Atomic Diversity"}, "ground_state": {"method": "r²SCAN", "program": "our DFT code", "energy_above_hull_meV_per_atom": 11, "magnetic_order": "none"}, "notes_on_the_results": {"notes": ["VASP then ran DD-RSH-CAM on two of the defect's structures and on the perfect cell, with the atoms held. Those are the states that were stable in r²SCAN or might become so, with any other spin that lay lowest in PBEsol but that neither of the two could hold, and the hybrid hasn't tested any other charge. The valence-band top is the perfect cell's highest level, moved by r²SCAN's step from its k-point to the true top, and the gap of 4.2 eV is DD-RSH-CAM's by our DFT code. DD-RSH-CAM's share of exact exchange falls from 100% at short range to 15% at long range, which is the inverse of the crystal's electronic permittivity, and is half way between at 0.3 Å. Where a band edge is made of d levels whose shell isn't full, DD-RSH-CAM's gap can be far too wide: by 1 to 3 eV in the monoxides from MnO to NiO (Liu et al., 2020, J. Phys.: Condens. Matter 32, 015502). In our tests it is 0.7 eV too wide in TiO₂, whose shell is empty, and in LiCoO₂, whose cobalt has no moment, it is 6.5 eV where HSE06 gives 4.2. Our DFT code then ran each of VASP's DD-RSH-CAM supercells again, with its own PAW files, starting from VASP's spins, and sought no other spin. The hybrid's energies and forces, the potentials for its size corrections and the perfect cell's levels are all our DFT code's. VASP's runs give only the shapes and heights of the defect's orbitals, which decide whether a state counts, and the atoms' shares of the spin.", "As the Fermi level rises through the gap, the defect's charge goes from +1 to 0. (+1/0) lies 2.56 eV above the valence-band top and 1.63 eV below the conduction-band bottom. No negative state was found to be stable in the gap.", "Counting from the valence-band top, the study from r²SCAN's energies, in HSE06's gap of 3.5 eV, has (+1/0) at 2.70 eV. That puts (+1/0) 0.80 eV below HSE06's conduction-band bottom. That study's figures are by VASP.", "At a charge of +1, it has 5 O at 1.74 to 2.03 Å, where V had 5 O at 1.67 to 2.04 Å. At a charge of 0, with one unpaired electron and 82% of the atoms' spin on one V, it has 5 O at 1.77 to 2.06 Å, where V had 5 O at 1.67 to 2.04 Å.", "At a charge of 0, DD-RSH-CAM leaves a force of 1.1 eV/Å, net of any in the perfect cell, on an atom, so that state might gain up to some tenths of an eV by relaxing.", "Where Mo has a partly filled d or f shell, its levels are less sure, since its structures and spins come from semilocal functionals, and a hybrid too can misplace such a shell. At a charge of −1 the extra electrons spread widely from each of the search's usual starting structures that settled in PBEsol, whose conduction band lies too low. A DX centre isn't ruled out.", "The remaining notes are on the crystal's structure and ground state.", "Another structure of this formula, one from the Materials Project in space group C2/m, lies 6 meV per atom below the crystal."]}, "run_times": {"this_property": ["Our DFT code, r²SCAN DFPT permittivity and Born charges with their ground state (36 atoms, 40 k-points, further k-points of its own for the field's response): 31 s on 16 vCPUs (AMD EPYC).", "Our DFT code, RPA@r²SCAN dielectric matrix at one q-point with its ground state (36 atoms, 4 k-points, 1,506 empty bands, 150 eV screening cutoff): 98 s on 16 vCPUs (AMD EPYC).", "Our DFT code, DD-RSH-CAM single point (36 atoms, 24 k-points): 3.2 min on 16 vCPUs (AMD EPYC).", "Our DFT code, DD-RSH-CAM's screened stand-in single point with band energies (36 atoms, 24 k-points, bands at 6 k-points): 6.5 min on 16 vCPUs (AMD EPYC).", "Our DFT code, r²SCAN single point (36 atoms, 24 k-points): 17 s on 4 vCPUs (AMD EPYC).", "Our DFT code, HSE06 single point with band energies (36 atoms, 24 k-points, bands at 6 k-points): 4.4 min on 16 vCPUs (AMD EPYC).", "Our DFT code, r²SCAN single point with band energies (36 atoms, 64 k-points, bands at 4 k-points): 8 s on 16 vCPUs (AMD EPYC).", "Our DFT code, r²SCAN DFPT Γ-point phonons, permittivity and Born charges with their ground state (36 atoms, 40 k-points, further k-points of its own for the field's response): 1.8 min on 16 vCPUs (AMD EPYC).", "pydefect, finite-size charge corrections, 10 runs: 2 to 4 s each on 4 vCPUs, summing to 23 s.", "pydefect, finite-size charge corrections: 4 s on 16 vCPUs (AMD EPYC).", "Our DFT code, DD-RSH-CAM single point of a supercell, 3 runs (144 atoms, 1 k-point): from 8.8 min to 3.2 h (spin-polarised) on 4 vCPUs (Intel Xeon), summing to 3.5 h.", "Its runs, timed or not, include those on the perfect crystal, and the semilocal search for the defect's structures."]}}